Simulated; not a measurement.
{"formula": "RbCoRhCl6", "space_group": "C2", "property": "effective masses", "method": {"name": "r²SCAN+U+rVV10 without spin–orbit coupling or phonons, as the bare bands' conductivity masses, averaged over each edge's carriers at 300 K", "program": "The DFT code and BoltzTraP2 26.3.1"}, "notes": ["A carrier's mass is the harmonic mean over directions.", "The distance to the next band is the least at one k-point, among the states within 0.1 eV of the edge.", "A density-of-states mass is that of one band with both spins which would hold as many carriers.", "The moments are held in their order, which a real crystal may have lost at 300 K. Another order, even of nearly the same energy, can halve or double a heavy mass.", "These masses can depend strongly on the U, and with the same U two codes differed by a quarter in one of our tests. Real carriers in such a crystal may hop as small polarons, which are left out.", "Coordinates of k are in the reciprocal axes of the conventional cell.", "The remaining notes are on the crystal's structure and ground state.", "The crystal's structure is within 0.1 Å of space group P312.", "In our tests on five chlorides and bromides, the gap in r²SCAN with a U was up to 1.5 eV too narrow.", "r²SCAN+U+rVV10 can choose the wrong magnetic order, or give one to a crystal that really has none.", "With a U, an order of the d orbitals can distort a crystal far more than it really does."], "caution": "Some of these results are doubtful; see the notes after them.", "values": {"electron_mass_mₑ": 9.8, "electron_masses_by_direction_mₑ": {"along [101]": 8.7, "at 11° from [10−1]": 9.4, "along b": 12}, "electron_density_of_states_mass_mₑ": 14, "effective_density_of_conduction_states_at_300_K_per_cm3": 1.3e+21, "conduction_bottom_at": "near k = (0.26, 0.66, 0.36)", "distance_to_the_next_conduction_band_of_its_spin_eV": 0.01, "distance_to_the_conduction_bottom_of_the_other_spin_eV": 0.0, "hole_mass_mₑ": 6.5, "hole_masses_by_direction_mₑ": {"at 6° from a": 4.5, "along b": 6.5, "at 6° from the normal to the ab plane": 12}, "hole_density_of_states_mass_mₑ": 4.6, "effective_density_of_valence_states_at_300_K_per_cm3": 2.4e+20, "valence_top_at": "zone-boundary point k = (0, 1, 0)", "distance_to_the_next_valence_band_of_its_spin_eV": 0.02, "distance_to_the_valence_top_of_the_other_spin_eV": 0.04}, "structure": {"cell": {"a": 6.155, "b": 10.726, "c": 7.357, "beta": 90.02}, "sites": [["Rb", "2a", 0, 0, 0], ["Co", "2b", 0, 0.6672, 0.5], ["Rh", "2b", 0, 0.3341, 0.5], ["Cl", "4c", 0.1348, 0.4947, 0.6847], ["Cl", "4c", 0.1705, 0.184, 0.6838], ["Cl", "4c", 0.1877, 0.8233, 0.6823]], "relaxed_in": "r²SCAN+U+rVV10 (U = 2.3 eV on Co)", "starting_structure": "a calculated one from the Alexandria database"}, "ground_state": {"method": "r²SCAN+U+rVV10", "program": "dft", "energy_above_hull_meV_per_atom": 37, "magnetic_order": "ferromagnetic", "kind_of_order_is_decided_in_this_method": false}, "notes_on_the_results": {"notes": ["The conduction band comes within 0.02 eV of its bottom at a point near k = (0.33, 1, 0.25) too.", "The remaining notes are on the crystal's structure and ground state.", "The crystal's relaxation began in space group P312 with 9 atoms in the primitive cell, and didn't keep that symmetry.", "The magnetic order is undecided, since the lowest states are too close to rank with confidence."], "on_the_method": {"known_error": "We have no test on magnets or on bands as narrow as its electrons' and holes', whose masses depend strongly on the functional and the U, and whose real carriers often hop as small polarons."}}, "run_times": {"this_property": ["r²SCAN+U+rVV10 single point with band energies, 6 runs (9 atoms, 180 k-points, spin-polarised): from 21 s (bands at 1 k-point) to 84 s (bands at 320 k-points) on 16 vCPUs (Intel Xeon), summing to 5.6 min.", "BoltzTraP2, band interpolation and Boltzmann transport (9 atoms, 10 bands, 549 irreducible k-points): 6 s on 4 vCPUs (AMD EPYC).", "Together these used 91 vCPU-minutes."]}}